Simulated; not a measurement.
{"material": "amorphous SiO₂/largely crystalline HfO₂ with an oxide layer of 75% Y and 25% Nb", "family": "dipole layers between amorphous silica and largely crystalline hafnia", "design": {"dopant": "Nb", "codopant": "Y", "share": 75}, "added_cations_1e14_per_cm2": {"Nb": 1.81, "Y": 5.44}, "method": "Learned potentials made this structure. NEP89 quenched the two films, and PET-MAD relaxed them, and then, with every mass set to 25 u, melted the middle of the stack at 5000 K, held it at 3200 K for 4.5 ps, cooled it to 1400 K in 9 ps and then to 100 K, and relaxed it. r²SCAN at 500 eV (PAW, Γ point, dipole correction) then relaxed it for up to 12 steps, towards 0.12 eV/Å. Atoms tagged 0 stayed where the potentials put them, and those tagged 2 moved as one body. The undoped stacks' and crystalline oxides' values were calculated beforehand in the DFT code, with the same PAW files. A threshold shift is the vacuum step of a blank, which is the same stack with a layer of HfO₂, less this stack's.", "check_against_measurements": "This method missed its check: for six elements, differences between mean shifts were 0.32 V off, where 0.25 was allowed and predicting no change gives 0.44. That supports a large change's direction, and not its size. The other quantities are unchecked. No measured shift was compared for Nb. Measured with Y alone, in other stacks: −0.14 V for 0.1 nm of its oxide, and −0.22 V for 0.7 nm (Zheng et al., IEEE Transactions on Electron Devices, 2022).", "limits": "There is no silicon channel, gate metal or fixed charge, and the layer was put at the interface by hand. The potentials have no explicit long-range electrostatics. PET-MAD's energies favour large dipoles more than r²SCAN's do, so it probably exaggerates differences between layers. The slab's free faces can set its gap. The melt's height is fixed by an assumed volume for each oxide, which the added thickness mostly repeats.", "note": "This is one small glass. Its step scatters from glass to glass by 0.6 to 1.2 V, depending on the layer, so only the mean of many is a prediction. A state's shares are as the DFT code divides it among the atoms, and another division would give other shares.", "zero_of_the_shifts": "The blank only adds HfO₂ to HfO₂, which should shift nothing, yet its vacuum step lies 0.26 ± 0.05 V from that of the stack with no layer, for an unknown cause. So the zero of these shifts is unsure by about that much, and those from the blank were mostly more negative than the measured ones.", "threshold_shift_of_all_cells_V": {"mean": -0.374, "standard_error": 0.071, "cells": 128, "mean_from_the_stack_with_no_layer": -0.109}, "r2SCAN": {"vacuum_step_hafnia_less_silica_eV": -0.364, "slab_gap_eV": 3.365, "highest_filled_state_shares": {"O": 0.95, "Si": 0.01, "Hf": 0.03, "Y": 0.01, "Nb": 0.0}, "lowest_empty_state_shares": {"O": 0.33, "Si": 0.0, "Hf": 0.08, "Y": 0.02, "Nb": 0.57}, "threshold_shift_V": -0.41, "largest_force_left_eV_per_angstrom": 0.467, "dopants": {"Nb": {"effective_coordination_number": 4.81, "oxygen_bond_angstrom": 1.935, "share_of_its_oxygens_on_Si": 0.1, "share_of_its_oxygens_on_Hf": 0.6}, "Y": {"effective_coordination_number": 4.93, "oxygen_bond_angstrom": 2.256, "share_of_its_oxygens_on_Si": 0.36, "share_of_its_oxygens_on_Hf": 0.59}}, "Si_O_Si_bridges": 42, "oxygens_on_one_Si": 12, "O_O_bonds": 0}, "structure_from_the_learned_potentials": {"cell_angstrom": [10.5, 10.5, 29.0], "elements": "O O O O O O Si O O O O Si O Si O O O O O O Si Si O O O Si O O Si Si O O Si O O O Si Si O O O Si O Si O Si O O O O O Si Si Si O O Si Si O Si O Si O Si O O O Si O O O Si O O O Hf O O O Hf Hf Hf O O O Hf Hf O O O O O O O O O O O Hf O O Hf O Hf O Hf O O Hf Hf O O Hf O O Hf Hf Hf O O O O O Hf Hf Hf O O O O O O Hf O O O Hf Hf O O Hf Hf O O O O Y Y Y O Y Y O O O O O Nb O O O O O Nb O Y", "tags": "1000110101101101010001000110101111010011010010111001100011011011001000101211222212112122121222211111122121122121211221122221211112122112111222121111111111111111111111", "positions_angstrom": [[0.306, 5.795, 12.911], [0.661, 9.747, 8.05], [6.392, 0.08, 5.786], [7.056, 6.276, 7.675], [9.213, 1.162, 11.589], [6.58, 4.598, 9.705], [3.548, 4.322, 8.297], [3.382, 1.827, 13.181], [1.014, 5.761, 5.427], [2.607, 8.139, 9.452], [9.471, 9.023, 12.121], [2.032, 4.522, 5.726], [4.532, 7.499, 11.203], [7.216, 9.744, 9.661], [0.21, 8.219, 5.932], [8.789, 2.311, 9.366], [8.786, 9.761, 6.775], [3.606, 5.6, 9.352], [6.623, 9.384, 8.2], [3.448, 2.837, 8.945], [7.683, 5.137, 8.606], [5.439, 8.636, 11.964], [4.848, 4.446, 7.328], [6.923, 8.059, 5.85], [3.56, 4.6, 5.074], [10.259, 6.203, 9.4], [5.303, 4.516, 12.277], [0.083, 6.417, 7.839], [1.877, 9.6, 9.185], [8.781, 2.547, 7.8], [6.343, 8.278, 13.273], [2.382, 6.295, 11.539], [4.16, 0.445, 13.61], [4.452, 9.905, 12.358], [0.452, 0.403, 5.672], [1.759, 3.684, 12.106], [10.4, 6.648, 6.229], [6.131, 1.59, 6.353], [0.567, 5.046, 10.199], [0.812, 1.942, 13.919], [1.228, 3.154, 5.277], [1.226, 5.157, 11.695], [7.602, 1.926, 6.912], [0.953, 1.858, 6.238], [10.478, 7.543, 10.266], [5.069, 4.354, 5.721], [8.706, 5.885, 9.607], [6.553, 8.856, 10.8], [6.939, 0.766, 10.124], [2.431, 1.623, 6.848], [10.278, 2.245, 7.293], [2.13, 2.869, 13.501], [8.059, 1.795, 10.704], [3.51, 1.493, 8.04], [5.62, 2.829, 5.401], [5.017, 1.381, 7.506], [1.796, 9.542, 15.181], [6.649, 4.419, 11.344], [8.871, 6.285, 5.742], [3.303, 6.892, 10.334], [0.916, 9.923, 10.51], [7.275, 6.494, 6.084], [7.306, 2.946, 11.534], [10.007, 9.054, 10.601], [2.263, 4.556, 7.338], [8.531, 4.134, 7.668], [8.822, 9.482, 9.595], [10.399, 9.663, 6.605], [6.222, 5.468, 5.329], [3.064, 0.186, 8.849], [3.192, 10.296, 14.752], [7.186, 9.444, 6.665], [9.113, 8.099, 14.859], [4.026, 10.052, 23.913], [4.056, 1.317, 20.308], [9.329, 7.597, 19.776], [9.263, 2.405, 21.912], [7.523, 7.612, 23.868], [7.528, 10.054, 23.916], [5.774, 3.653, 23.496], [5.708, 2.843, 19.752], [7.525, 0.994, 22.391], [0.444, 3.793, 19.925], [6.183, 9.371, 19.034], [4.024, 2.359, 23.863], [0.898, 10.428, 18.492], [4.029, 6.239, 22.39], [9.276, 10.375, 22.102], [5.023, 6.788, 18.0], [4.023, 4.802, 23.921], [7.579, 3.504, 19.744], [2.269, 2.399, 21.91], [0.529, 4.799, 23.925], [9.271, 7.653, 21.91], [5.778, 10.376, 22.098], [3.929, 3.852, 20.121], [8.979, 0.599, 14.435], [9.57, 0.944, 18.178], [2.229, 2.654, 19.795], [8.681, 8.997, 18.429], [0.074, 5.748, 16.168], [5.778, 8.904, 23.488], [5.772, 2.402, 21.908], [3.839, 5.101, 18.522], [7.524, 4.804, 23.925], [9.351, 2.592, 19.613], [5.188, 3.718, 17.888], [0.519, 2.357, 23.866], [9.273, 3.654, 23.5], [5.63, 7.6, 19.798], [5.777, 5.123, 22.106], [5.857, 1.295, 18.487], [7.526, 6.242, 22.396], [3.955, 6.373, 20.252], [4.005, 8.879, 20.15], [2.279, 8.901, 23.488], [0.53, 6.236, 22.393], [10.288, 0.379, 13.053], [2.188, 6.408, 18.18], [2.285, 7.648, 21.904], [7.518, 2.361, 23.868], [4.033, 7.61, 23.861], [9.277, 5.127, 22.113], [2.254, 7.753, 19.729], [4.025, 0.99, 22.388], [0.443, 5.104, 18.182], [0.502, 6.423, 20.179], [7.467, 6.827, 20.255], [0.622, 1.216, 20.197], [0.534, 7.607, 23.86], [4.733, 10.177, 16.88], [2.277, 5.121, 22.103], [9.276, 8.906, 23.493], [0.501, 8.924, 19.779], [9.796, 3.421, 17.654], [0.527, 10.048, 23.919], [8.503, 6.898, 16.26], [4.157, 10.394, 18.797], [5.934, 3.601, 14.961], [2.274, 10.373, 22.099], [0.525, 0.989, 22.393], [2.275, 3.653, 23.496], [2.224, 3.919, 18.098], [5.778, 7.652, 21.904], [6.879, 8.114, 16.29], [0.958, 9.466, 13.817], [7.32, 9.689, 14.817], [8.859, 6.983, 12.979], [4.584, 8.053, 16.273], [0.884, 10.401, 16.32], [1.65, 6.008, 14.818], [5.511, 1.868, 16.358], [2.393, 3.975, 14.63], [7.545, 0.789, 16.617], [4.648, 6.199, 14.821], [9.23, 6.378, 18.185], [2.512, 9.158, 18.235], [7.61, 0.049, 18.465], [5.582, 0.676, 14.37], [7.678, 5.802, 14.806], [7.492, 5.511, 12.208], [2.331, 8.041, 15.574], [7.865, 0.923, 20.125], [5.955, 5.141, 14.051], [2.472, 1.204, 18.363], [9.828, 1.728, 16.14]]}, "structure_after_r2SCAN": {"cell_angstrom": [10.5, 10.5, 29.0], "elements": "O O O O O O Si O O O O Si O Si O O O O O O Si Si O O O Si O O Si Si O O Si O O O Si Si O O O Si O Si O Si O O O O O Si Si Si O O Si Si O Si O Si O Si O O O Si O O O Si O O O Hf O O O Hf Hf Hf O O O Hf Hf O O O O O O O O O O O Hf O O Hf O Hf O Hf O O Hf Hf O O Hf O O Hf Hf Hf O O O O O Hf Hf Hf O O O O O O Hf O O O Hf Hf O O Hf Hf O O O O Y Y Y O Y Y O O O O O Nb O O O O O Nb O Y", "tags": "1000110101101101010001000110101111010011010010111001100011011011001000101211222212112122121222211111122121122121211221122221211112122112111222121111111111111111111111", "positions_angstrom": [[0.47, 5.403, 12.773], [0.661, 9.747, 8.05], [6.392, 0.08, 5.786], [7.056, 6.276, 7.675], [9.349, 1.048, 11.468], [6.612, 4.545, 9.684], [3.548, 4.322, 8.297], [3.765, 1.68, 12.594], [1.014, 5.761, 5.427], [2.616, 8.133, 9.436], [9.456, 8.874, 12.116], [2.032, 4.522, 5.726], [4.593, 7.346, 11.1], [7.288, 9.566, 9.661], [0.21, 8.219, 5.932], [8.742, 2.238, 9.337], [8.786, 9.761, 6.775], [3.61, 5.605, 9.287], [6.623, 9.384, 8.2], [3.448, 2.837, 8.945], [7.683, 5.137, 8.606], [5.541, 8.428, 11.844], [4.848, 4.446, 7.328], [6.923, 8.059, 5.85], [3.56, 4.6, 5.074], [10.288, 6.114, 9.375], [5.397, 4.478, 12.202], [0.083, 6.417, 7.839], [1.881, 9.588, 9.172], [8.781, 2.547, 7.8], [6.235, 8.089, 13.26], [2.404, 6.219, 11.459], [4.505, 0.365, 13.202], [4.656, 9.789, 11.981], [0.452, 0.403, 5.672], [2.064, 3.518, 11.706], [10.4, 6.648, 6.229], [6.131, 1.59, 6.353], [0.639, 4.915, 10.033], [1.254, 1.806, 13.542], [1.228, 3.154, 5.277], [1.366, 4.952, 11.5], [7.602, 1.926, 6.912], [0.953, 1.858, 6.238], [10.561, 7.396, 10.319], [5.069, 4.354, 5.721], [8.731, 5.85, 9.61], [6.738, 8.538, 10.745], [7.016, 0.55, 10.22], [2.431, 1.623, 6.848], [10.278, 2.245, 7.293], [2.574, 2.701, 13.058], [8.111, 1.656, 10.693], [3.51, 1.493, 8.04], [5.62, 2.829, 5.401], [5.017, 1.381, 7.506], [2.206, 9.407, 14.739], [6.732, 4.302, 11.306], [8.871, 6.285, 5.742], [3.313, 6.864, 10.276], [0.888, 9.832, 10.512], [7.275, 6.494, 6.084], [7.33, 2.81, 11.486], [9.997, 8.882, 10.602], [2.263, 4.556, 7.338], [8.531, 4.134, 7.668], [8.884, 9.281, 9.515], [10.399, 9.663, 6.605], [6.222, 5.468, 5.329], [3.064, 0.186, 8.849], [3.51, 10.328, 14.37], [7.186, 9.444, 6.665], [9.539, 7.844, 14.759], [4.537, 9.651, 23.497], [4.562, 0.989, 19.911], [9.843, 7.213, 19.342], [9.773, 2.004, 21.495], [8.033, 7.211, 23.451], [8.039, 9.653, 23.5], [6.284, 3.252, 23.079], [6.216, 2.517, 19.395], [8.036, 0.593, 21.974], [0.979, 3.402, 19.586], [6.624, 9.07, 18.611], [4.534, 1.958, 23.446], [1.388, 10.102, 18.068], [4.539, 5.838, 21.973], [9.786, 9.974, 21.686], [5.63, 6.502, 17.578], [4.533, 4.401, 23.505], [8.097, 3.122, 19.408], [2.779, 1.998, 21.494], [1.039, 4.398, 23.509], [9.781, 7.252, 21.494], [6.288, 9.975, 21.682], [4.45, 3.536, 19.73], [9.466, 0.405, 14.125], [9.998, 0.522, 17.774], [2.742, 2.332, 19.411], [9.04, 8.522, 17.902], [0.952, 5.09, 15.82], [6.288, 8.503, 23.072], [6.282, 2.001, 21.491], [4.385, 4.8, 18.116], [8.034, 4.403, 23.509], [9.865, 2.207, 19.26], [5.737, 3.413, 17.517], [1.029, 1.956, 23.45], [9.783, 3.253, 23.084], [6.13, 7.29, 19.399], [6.288, 4.722, 21.689], [6.357, 0.985, 18.116], [8.036, 5.841, 21.979], [4.489, 6.039, 19.831], [4.485, 8.547, 19.751], [2.79, 8.5, 23.072], [1.04, 5.835, 21.977], [10.72, 0.295, 12.695], [2.769, 6.115, 17.762], [2.795, 7.247, 21.487], [8.028, 1.96, 23.452], [4.543, 7.209, 23.445], [9.787, 4.726, 21.697], [2.746, 7.416, 19.316], [4.536, 0.589, 21.972], [1.002, 4.74, 17.768], [1.022, 6.065, 19.759], [7.971, 6.471, 19.81], [1.108, 0.828, 19.782], [1.044, 7.206, 23.444], [5.079, 10.049, 16.468], [2.787, 4.72, 21.687], [9.787, 8.504, 23.077], [0.954, 8.558, 19.288], [10.284, 3.05, 17.365], [1.037, 9.647, 23.502], [8.645, 7.008, 16.214], [4.629, 10.096, 18.421], [6.346, 3.411, 14.686], [2.784, 9.972, 21.683], [1.035, 0.588, 21.976], [2.785, 3.252, 23.079], [2.784, 3.588, 17.733], [6.288, 7.25, 21.487], [7.159, 8.323, 15.942], [1.349, 9.316, 13.379], [7.69, 9.632, 14.312], [9.194, 6.662, 12.974], [4.946, 7.916, 15.911], [1.312, 10.173, 15.923], [2.31, 5.766, 14.466], [5.901, 1.632, 16.017], [3.024, 3.746, 14.156], [7.958, 0.609, 16.201], [4.824, 5.919, 14.778], [9.809, 6.059, 17.696], [3.014, 8.834, 17.822], [8.033, -0.252, 17.998], [5.953, 0.577, 13.912], [7.859, 5.784, 14.753], [7.646, 5.313, 12.207], [2.795, 7.934, 15.087], [8.349, 0.494, 19.701], [6.216, 5.009, 13.947], [2.947, 0.89, 17.974], [10.268, 1.494, 15.817]]}, "run_times": ["melt and quench of 2 cells with the learned potential PET-MAD, 64 runs (166 atoms): 2,129 to 5,341 s each on 4 vCPUs (AMD EPYC, Intel Xeon).", "r²SCAN relaxation, 128 runs (166 atoms): 112 to 781 s each on 16 vCPUs (AMD EPYC, Intel Xeon).", "HSE06 single point, 4 runs (166 atoms): 390 to 720 s each on 16 vCPUs (AMD EPYC, Intel Xeon)."]}